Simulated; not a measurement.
{"formula": "Fe3Br8", "space_group": "C2/m", "property": "orbital make-up of the electronic states", "method": {"name": "r²SCAN+U+rVV10 (U = 2.5 eV on Fe), with Löwdin's projections of the states", "program": "our DFT code", "known_error": "In our tests on eleven compounds of Cr to Ni, VASP's U, which acts on other orbitals than our DFT code's, gave the d states 1 to 9 points more of the valence edge, in one made the lowest empty state another band's, and moved the d states' centre up by up to 0.4 eV and the anion's p down by up to 0.6 in the five where those were compared, while another choice of orbitals often changes a share by 10 to 60% of itself."}, "notes": ["Our DFT code projects the states on free atoms' orbitals, made orthogonal by Löwdin's method, and our own script averages over energy, so counts and shares are approximate.", "A shell's centre is the mean energy of the middle 80% of its filled states, over all its element's atoms, and its marks are the means around their 10% and 90% points. Its count includes its share of the bonds, so a formally empty shell has one too.", "Energies are from the valence-band top, and states are counted down to −12 eV, or −17 for Br 4p. A shell may have gaps between its marks, so its centre is a mean and needn't be a level. Weight in a distant band can pull a mark far out, and the centre too.", "The U lowers the filled states of the shell that it acts on and raises the empty ones, so these figures depend on its size.", "The shares of the highest filled and the lowest empty state are means over any states that are degenerate with them. Those within 0.3 eV can differ, since a flatter band nearby can outweigh that state.", "The rest of the states lies in shells that aren't named, such as most elements' outer s, or in no orbital, as between the atoms. Most metals' empty p shells aren't projected on, so their neighbours' counts and shares take in part of that weight.", "These states are calculated without spin–orbit coupling, which would split Br 4p.", "The remaining notes are on the crystal's structure and ground state.", "In our tests on five chlorides and bromides, the gap in r²SCAN with a U was up to 1.5 eV too narrow.", "r²SCAN+U+rVV10 can choose the wrong magnetic order, or give one to a crystal that really has none."], "caution": "The crystal's structure or ground state is in some doubt; see the notes after the results.", "structure": {"cell": {"a": 13.246, "b": 7.871, "c": 6.277, "beta": 87.53}, "sites": [["Fe", "2a", 0, 0, 0], ["Fe", "4i", 0.1717, 0, 0.3767], ["Br", "4i", 0.1681, 0, 0.7558], ["Br", "4i", 0.3388, 0, 0.2649], ["Br", "8j", 0.0816, 0.2346, 0.2373]], "relaxed_in": "r²SCAN+U+rVV10 (U = 2.5 eV on Fe)", "starting_structure": "a calculated one from the Open Quantum Materials Database"}, "values": {"filled_shells": {"Fe 3d": {"electrons_per_atom": 6.0, "centre_eV": -4.83, "lower_mark_eV": -6.2, "upper_mark_eV": -1.0}, "Br 4p": {"electrons_per_atom": 5.5, "centre_eV": -1.67, "lower_mark_eV": -3.6, "upper_mark_eV": -0.4}}, "shares_within_0.3_eV_of_the_valence_band_top_percent": {"Br 4p": 74, "Fe 3d": 25, "the rest": 1}, "shares_within_0.3_eV_of_the_conduction_band_bottom_percent": {"Fe 3d": 77, "Br 4p": 20, "the rest": 3}, "shares_of_the_highest_filled_state_percent": {"Br 4p": 91, "Fe 3d": 9}, "shares_of_the_lowest_empty_state_percent": {"Fe 3d": 78, "Br 4p": 19, "the rest": 3}}, "ground_state": {"method": "r²SCAN+U+rVV10", "program": "our DFT code", "energy_above_hull_meV_per_atom": 45, "magnetic_order": "antiferromagnetic"}, "notes_on_the_results": {"notes": ["The remaining notes are on the crystal's structure and ground state.", "The electrons with a U may settle in several states, and this is the lowest that a search found in this cell."]}, "run_times": {"this_property": ["Our DFT code, r²SCAN+U+rVV10 single point with density of states (22 atoms, 4×4×4 k-mesh, 9×9×9 k-mesh for the density of states, spin-polarised): 5.3 min on 16 vCPUs (Intel Xeon)."]}}